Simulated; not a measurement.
{"formula": "Ag2Nb(S2)(P2S6)", "space_group": "Pnma", "property": "relaxed structure and ground state", "method": {"name": "HSEsol", "program": "dft", "in_general": "The crystal is relaxed with density functional theory in a plane-wave PAW code, using HSEsol, a hybrid of PBEsol with a quarter of exact exchange at short range, with spin. DFT starts from a learned potential's guess (PET-MAD or PET-OMat) where that lies near the starting structure, and from the starting structure too where the guess goes far. A few collinear magnetic orders are tried wherever a moment survives, and the relaxation keeps the starting symmetry unless such an order lowers it. All this is at 0 K, for perfectly ordered crystals, without zero-point energy, spin–orbit coupling, a Hubbard U or long-range dispersion forces. Here r²SCAN relaxes each crystal first and searches its magnetic orders. HSEsol then relaxes it again on a coarser k-mesh, and its energy is corrected to the usual mesh by the change that r²SCAN shows between the two. In HSE06, where we tested it, that leaves an error of about 2 meV per atom in an insulator, and up to 20 in a metal. Where both functionals give a crystal no moments and a gap of over 0.15 eV, and r²SCAN shows that the coarser mesh displaces its structure, that is corrected in the same way.", "caveats": ["HSEsol keeps HSE06's screening length, which HSE06's authors chose partly by its agreement with 13 solids' measured band gaps, and this crystal may have been among them."]}, "values": {"volume_Å3_per_atom": 20.83, "density_g_per_cm3": 3.85, "formation_energy_eV_per_atom": -0.5, "band_gap_eV": 2.55, "least_direct_gap_eV": 2.62, "magnetic_order": "none"}, "structure": {"cell": {"a": 12.209, "b": 26.363, "c": 6.731}, "sites": [["Ag", "8d", 0.0762, 0.0567, 0.0068], ["Ag", "8d", 0.1568, 0.0397, 0.5375], ["Nb", "8d", 0.1402, 0.6962, 0.9738], ["P", "8d", 0.1125, 0.6067, 0.3159], ["P", "8d", 0.1659, 0.6074, 0.6333], ["S", "4c", 0.0253, 0.25, 0.0519], ["S", "4c", 0.1941, 0.25, 0.5023], ["S", "4c", 0.2891, 0.25, 0.7446], ["S", "4c", 0.4307, 0.25, 0.2052], ["S", "8d", 0.0139, 0.6656, 0.2579], ["S", "8d", 0.0286, 0.6233, 0.7877], ["S", "8d", 0.035, 0.5383, 0.2906], ["S", "8d", 0.2475, 0.5405, 0.6783], ["S", "8d", 0.2347, 0.1662, 0.186], ["S", "8d", 0.248, 0.6209, 0.1539]], "relaxed_in": "HSEsol", "starting_structure": "a measured one from the Crystallography Open Database", "before_relaxation": {"space_group": "Pnma", "cell": {"a": 12.219, "b": 26.372, "c": 6.752}, "sites": [["Ag", "8d", 0.0848, 0.0546, 0.0133], ["Ag", "8d", 0.1493, 0.0437, 0.5078], ["Nb", "8d", 0.1325, 0.6956, 0.9667], ["P", "8d", 0.1068, 0.6064, 0.3074], ["P", "8d", 0.1576, 0.6071, 0.6257], ["S", "4c", 0.0351, 0.25, 0.0604], ["S", "4c", 0.2002, 0.25, 0.4996], ["S", "4c", 0.2977, 0.25, 0.7404], ["S", "4c", 0.4388, 0.25, 0.1957], ["S", "8d", 0.005, 0.6645, 0.251], ["S", "8d", 0.0188, 0.6228, 0.7765], ["S", "8d", 0.0309, 0.5375, 0.2804], ["S", "8d", 0.2346, 0.5393, 0.6737], ["S", "8d", 0.2417, 0.1659, 0.1764], ["S", "8d", 0.2434, 0.6213, 0.1479]]}}, "measured": ["The calculation began from the structure of COD 1509676 (Wu and Bensch, Journal of Solid State Chemistry, 2008, doi:10.1016/j.jssc.2008.11.017)."], "notes_on_the_results": {"notes": ["Relaxed Ag₂Nb(S₂)(P₂S₆): space group Pnma, 104 atoms in the primitive cell, 20.83 Å³ per atom, 3.85 g/cm³", "Neighbours: Ag1 has 4 S (3 at 2.47 to 2.58 and 1 at 3.19 Å) [AgS₄, with angles of 74 to 145°; 2 more S at 3.55 to 3.62 Å]. Ag2 has 5 S (4 at 2.56 to 2.69 and 1 at 3.03 Å) [distorted AgS₅ square pyramid]. Nb has 8 S at 2.46 to 2.67 Å and 1 Nb at 2.84 Å. P1 and P2 have 3 S at 2.00 to 2.05 Å and 1 P at 2.23 Å. S1, S2, S3 and S4 have 1 S at 2.00 Å and 2 Nb at 2.46 to 2.48 Å. S5 and S9 have 1 P at 2.00 Å and 1 Nb at 2.58 to 2.59 Å (P–S–Nb 91 to 92°). S6 and S10 have 1 P at 2.02 Å, 1 Ag at 2.56 to 2.58 Å and 1 Nb at 2.67 Å. S7 has 1 P at 2.04 Å and 4 Ag (2 at 2.47 to 2.61 and 2 at 3.03 to 3.19 Å). S8 has 1 P at 2.05 Å and 3 Ag (1 at 2.48, 1 at 2.57 and 1 at 2.69 Å). The shortest Ag–Ag distance is 3.34 Å and Ag–P 3.43 Å.", "DFT ends in this structure both from the starting structure and from a learned potential's guess. Those two relaxations were in r²SCAN, from whose result HSEsol went on.", "Formation energy: −0.500 eV per atom, from fcc Ag (space group Fm-3m), bcc Nb (space group Im-3m), black P (space group Cmce; measured enthalpies usually start from red P or else from white P, which lies higher) and orthorhombic S₈ (space group Fddd).", "Magnetism: no moments.", "r²SCAN had relaxed the crystal to 21.62 Å³ per atom.", "Band gap (HSEsol): 2.55 eV, indirect, from Γ to a point near k = (0.1, 0, 0.19). At their nearest, the two edges' k-points lie 0.19 Å⁻¹ apart. The least direct gap is 2.62 eV, at a point near k = (0.1, 0, 0.19). On this structure r²SCAN's gap is 1.88 eV, and its least direct gap is 1.93 eV. Here k is in the reciprocal axes of the conventional cell."]}, "run_times": {"this_calculation": ["The learned potential PET-MAD, first guess at the structure, which DFT may not use (104 atoms): 31 s on 4 vCPUs (AMD EPYC).", "r²SCAN single point, 4 runs (104 atoms): from 53 s (16 k-points) to 1.9 min (24 k-points) on 16 vCPUs, summing to 5.9 min.", "r²SCAN single point (104 atoms, 2 k-points): 86 s on 4 vCPUs (Intel Xeon).", "r²SCAN relaxation, 2 runs (104 atoms, 6 k-points): 75 s (11 steps) and 2.6 min (13 steps) on 16 vCPUs (AMD EPYC).", "HSEsol relaxation (104 atoms, 2 k-points, 8 steps): 80 min on 32 vCPUs (AMD EPYC).", "r²SCAN single point with band energies, 3 runs (104 atoms, 6 k-points): from 79 s (bands at 17 k-points) to 5.8 min (bands at 25 k-points) on 16 vCPUs (Intel Xeon), summing to 10 min.", "HSEsol single point with band energies (104 atoms, 4 k-points, bands at 3 k-points): 2.9 h on 32 vCPUs (Intel Xeon).", "Together these used 141 vCPU-hours."]}}